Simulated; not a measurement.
{"formula": "Rh2AuBe3", "space_group": "P4/mmm", "property": "plasma frequency and Fermi velocity", "method": {"name": "r²SCAN", "program": "The DFT code and BoltzTraP2 26.3.1", "known_error": "In our tests on 28 metals, its plasma frequencies missed the measured ones by 13% in the median and were mostly too high, most of all in the magnets Fe and FeSn, at 1.7 and 2.6 times the measured."}, "notes": ["BoltzTraP2 interpolated the bands from 288 irreducible k-points. The sums over the Fermi surface are at 300 K, without spin–orbit coupling. The plasma frequency is Drude's, unscreened. All electrons are taken to have one mean free path λ, which isn't calculated. Correlations that make electrons heavier are left out."], "values": {"plasma_frequency_eV": 6.08, "rms_fermi_velocity_1e5_m_per_s": 9.15, "resistivity_times_mean_free_path_1e-16_ohm_m2": 12.7, "lowest_plasma_frequency_eV": 4.87, "highest_plasma_frequency_eV": 6.6, "resistivity_times_mean_free_path_along_best_axis_1e-16_ohm_m2": 10.5, "resistivity_times_mean_free_path_along_worst_axis_1e-16_ohm_m2": 22.4}, "structure": {"cell": {"a": 2.841, "c": 8.363}, "sites": [["Rh", "2g", 0, 0, 0.3362], ["Au", "1a", 0, 0, 0], ["Be", "1d", 0.5, 0.5, 0.5], ["Be", "2h", 0.5, 0.5, 0.2001]], "relaxed_in": "r²SCAN", "starting_structure": "a calculated one from the Open Quantum Materials Database"}, "ground_state": {"method": "r²SCAN", "program": "dft", "energy_above_hull_meV_per_atom": 12, "magnetic_order": "none"}, "notes_on_the_results": {"notes": ["The plasma frequency is 6.60 eV in the ab plane and 4.87 along c, with a root mean square of 6.08. On their own k-mesh, these sums have 0.19 states per eV and atom at the Fermi level.", "The resistivity times λ is 10.5 × 10⁻¹⁶ Ω m² in the ab plane and 22.4 along c, with a harmonic mean of 12.7.", "The remaining notes are on the crystal's structure and ground state.", "The crystal lies 12 meV per atom above another structure of this formula, one built by analogy with a form of Mg₃Rh₂Au, in space group Cmmm."]}, "run_times": {"this_property": ["r²SCAN single point with band energies, 3 runs (6 atoms, 726 k-points): from 10 s (bands at 115 k-points) to 21 s (bands at 288 k-points) on 4 vCPUs (Intel Xeon), summing to 45 s.", "BoltzTraP2, band interpolation and Boltzmann transport, 2 runs (6 atoms, 7 bands): 10 s (288 irreducible k-points) and 11 s (115 irreducible k-points) on 4 vCPUs (Intel Xeon).", "Together these used 4.4 vCPU-minutes."]}}